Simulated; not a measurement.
{"formula": "TiO2", "space_group": "I4_1/amd", "property": "the electronic and static permittivities, Born charges and optical vibrations at Γ", "method": {"name": "the dielectric response, starting from the crystal as relaxed in RPBE", "program": "our DFT code", "run_in": "RPBE", "as_run": ["Our DFT code calculated the response to a field and the vibrations at Γ by perturbation theory in RPBE, for the relaxed crystal."], "by_quantity": ["birefringence: RPBE, of the electrons alone, at long wavelengths; in size", "refractive index: RPBE, of the electrons alone, at long wavelengths"], "in_general": "Perturbation theory gives the electronic permittivity and, except in most magnets, the Born charges. Where it can't take the ground state's functional, another stands in. Harmonic vibrations give the ions' part. Against measurements, r²SCAN's electronic permittivity was typically 5% off (HSE06's 2%), at worst 31% high or 66% low, and the top frequency 3%. Across 120 crystals, r²SCAN's static permittivity was typically 4% off below 20, and 21% above. Our DFT code gives the electrons' response and force constants. A repeat uses VASP. Our own scripts take slopes where runs give only forces or Berry phases, impose symmetry and sum rules, find the modes, and apply Gonze and Lee's formulas."}, "notes": ["Our DFT code calculated the response to a field and the vibrations at Γ by perturbation theory in RPBE, for the relaxed crystal."], "values": {"electronic_permittivity": 6.66, "static_permittivity": 87.5, "refractive_index": 2.58, "birefringence": 0.101, "lowest_optical_vibration_at_Γ_in_cm⁻¹": 82, "highest_vibration_at_Γ_without_the_longitudinal_shift_in_cm⁻¹": 581, "highest_vibration_at_Γ_with_the_longitudinal_shift_in_cm⁻¹": 793}, "structure": {"origin_choice": 2, "cell": {"a": 3.824, "c": 9.803}, "sites": [["Ti", "4a", 0, 0.75, 0.125], ["O", "8e", 0, 0.25, 0.0807]], "relaxed_in": "RPBE", "starting_structure": "a measured one from the Crystallography Open Database"}, "notes_on_the_results": {"notes": ["Electronic permittivity ε∞, with the ions held: 6.83 in the plane of a and b and 6.31 along c, with a mean of 6.66. Well below the gap and above the vibrations, the mean gives a refractive index of 2.580, and the birefringence is 0.101, with the lower index for a field along c.", "Born charges in e, as means over directions: Ti +6.30, O −3.15 (principal values −5.46, −2.89 and −1.10).", "Static permittivity, with the ions free and the cell held: 113 in the plane of a and b and 36.5 along c, with a mean of 87.5. Of the 80.8 that the ions add to the mean, 67.1 comes from the vibration at 176 cm⁻¹ (kinetic energy 60% O and 40% Ti) and 10.1 from that at 281 cm⁻¹ (60% O and 40% Ti). The polar vibrations' mean frequency, weighted by what each adds and taken over inverse squares, is 187 cm⁻¹.", "Optical vibrations at Γ, without the longitudinal shift, in cm⁻¹: 82 (×2), 176* (×2), 179 (×2), 281*, 347, 377* (×2), 469, 482, 510, 581 (×2). Those marked * are infrared-active. The lowest one's kinetic energy is 100% Ti, and the highest one's 100% O. With the field that a long polar wave brings, the highest frequency in any direction is 793 cm⁻¹, and that vibration's kinetic energy is 71% O and 29% Ti."]}, "run_times": {"this_calculation": ["Our DFT code, RPBE DFPT Γ-point phonons, permittivity and Born charges with their ground state (6 atoms, 200 k-points, further k-points of its own for the field's response): 12 s on 4 vCPUs (AMD EPYC).", "Our DFT code, RPBE DFPT Γ-point phonons with their ground state (6 atoms, 864 k-points): 9 s on 16 vCPUs (AMD EPYC).", "Together these used 3.2 vCPU-minutes."]}}